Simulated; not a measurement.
{"property": "binding energies and charge levels of a defect pair", "host": "wurtzite ZnO", "formula": "ZnO", "space_group": "P6_3mc", "defect": "Na on a site of Zn next to S on a site of O", "symbol": "Na_Zn–S_O", "method": "The defects' values and the gaps are calculated by DFT, and not measured. The main ones are the hybrid HSE06's, with PBE0's and r²SCAN's beside them where those were obtained. The program is the DFT code, a plane-wave PAW code, at 420 eV, with one mean-value k-point in each supercell. In every functional the cell is held at r²SCAN's lattice, and the host's sites and the distances between them are r²SCAN's. At each charge r²SCAN relaxed many starts in the small cell (sites, bonds made or broken, spins and random moves), and the best of those in the main cell. HSE06 then relaxed the best few at the charges that might be stable, with further starts where a carrier might settle on one atom. PBE0, whose gap is wider, relaxed HSE06's lowest states again. Charged cells have Kumagai and Oba's correction (Phys. Rev. B 89, 195205), by our own code, with the static permittivity. Band edges are the perfect crystal's in the same functional, a hybrid's from a coarse mesh plus r²SCAN's change to a fine one, and they aren't shifted to the measured gap. As a check of the size, r²SCAN's lowest structures were relaxed again in the large cell. There is no spin–orbit coupling, dispersion term or vibrational energy. Each run's spin is collinear and fixed. Open shells with no net spin were tried only on dangling bonds in a covalent crystal, or where some moments had turned over by themselves. Holes on separate anions were mostly tried only with parallel spins, so their net spin is undecided.", "known_error": "Against 60 measured levels of pairs, most of them in Si and none a deep one in an oxide, this method's HSE06 missed by 0.09 eV on average and by at most 0.42, so close levels or spins may be in the wrong order, and 14 of the 60 came out metastable or at or beyond a band's edge. Against 18 measured binding energies HSE06 missed by 0.21 eV on average and by at most 0.74, nearly always binding too strongly. Other functionals' values weren't checked against measurements. Levels in wide-gap oxides and nitrides are probably less sure, since they move with the share of exact exchange. The large cell moved about 95% of r²SCAN's levels and bindings by 0.09 eV or less, though it tends to move a layered host's further. Searching 61 defects again, with three times the random moves, found a lower state in HSE06 for 5 of them, by 0.2 to 0.5 eV, and at 7 of 183 stable charges.", "definitions": "The two parts are nearest neighbours of their kinds of site, and an interstitial lies beside its partner or on an atom beside it. A binding energy is the separate parts' energy less the pair's, so it's positive where they attract. At a fixed charge the parts share it in the cheapest way that their counted states allow, which may leave a hole (h⁺) or an electron (e⁻) to the crystal. At a given Fermi level each has its own stable charge, and electrons come and go at that level. A neutral defect is the lowest of its neutral state and its charged ones with their carriers given to the crystal, at the band's edge or self-trapped. Each charge has the lowest sites, shape and spin that were found for it, so a level may join states on unlike sites. Levels are thermodynamic. Stable charges, structures and unlabelled values are HSE06's. A level at or just beyond an edge is of a localised state, and may lie inside the real gap, above all where HSE06's is too narrow. Another functional's values are for the same charges, from its own valence band, and may lie outside its own gap. They're left out where no such state was obtained in it, or its lowest isn't counted. A state isn't counted if a carrier has over 30% of its weight spread on the far half of the atoms, so shallow, hydrogen-like levels are missing, and such a donor or acceptor shows as charged across the gap. Nor is one in which the host breaks down at an extreme charge, by joining its anions with more holes than the parts bring or by further atoms leaving their sites, though most that have a milder charge's shape do count, as do most pairs with v_O at +2. Such states weren't searched in full. A state's energy is its cell's less the perfect cell's, with its electrons exchanged at the valence band's top and no reservoir for its atoms. Its nearest atoms are in Å from its middle. An atom's moment is the spin in its share of the cell, which can be a neighbour's dangling bond's. A small v is a vacancy.", "notes_with_values_in_HSE06_unless_they_name_another_method": ["Some of these results are doubtful; see the notes after them."], "band_gap_eV": {"HSE06": 2.53, "PBE0": 3.21, "r2SCAN": 1.24}, "binding_energies": {"at_fixed_charge": [{"reaction": "Na_Zn(-1) + S_O(+2) + 4 h⁺ → Na_Zn–S_O(+5)", "binding_eV": {"HSE06": 4.34}}, {"reaction": "Na_Zn(-1) + S_O(+2) + 2 h⁺ → Na_Zn–S_O(+3)", "binding_eV": {"HSE06": 3.12}}, {"reaction": "Na_Zn(-1) + S_O(+2) → Na_Zn–S_O(+1)", "binding_eV": {"HSE06": 1.52, "PBE0": 1.53}}, {"reaction": "Na_Zn(-1) + S_O(0) → Na_Zn–S_O(-1)", "binding_eV": {"HSE06": -0.17, "PBE0": -0.16, "r2SCAN": -0.15, "r2SCAN_in_the_large_cell": -0.14}}], "by_fermi_level_in_HSE06": [{"fermi_level": "the valence band's top", "reaction": "Na_Zn(-1) + S_O(+2) → Na_Zn–S_O(+5) + 4 e⁻", "binding_eV": {"HSE06": 4.34}}, {"fermi_level": "mid-gap", "reaction": "Na_Zn(-1) + S_O(0) → Na_Zn–S_O(-1)", "binding_eV": {"HSE06": -0.17}}, {"fermi_level": "the conduction band's bottom", "reaction": "Na_Zn(-1) + S_O(0) → Na_Zn–S_O(-1)", "binding_eV": {"HSE06": -0.17}}], "between_neutral_defects_in_HSE06": {"binding_eV": {"HSE06": 0.51}, "with_their_carriers_in_the_crystal": ["Na_Zn(-1)"]}, "further_apart_in_r2SCAN": {"charge": -1, "about": "Some pairings beyond nearest neighbours, on the nearest pair's kinds of site, each relaxed once at its spin, with no search. A negative energy means that it's bound more strongly.", "pairings": [{"sites_apart_Å": 3.23, "energy_above_the_nearest_pair_eV": {"r2SCAN": -0.35}}, {"sites_apart_Å": 3.79, "energy_above_the_nearest_pair_eV": {"r2SCAN": -0.23}}, {"sites_apart_Å": 3.79, "energy_above_the_nearest_pair_eV": {"r2SCAN": -0.17}}, {"sites_apart_Å": 4.57, "energy_above_the_nearest_pair_eV": {"r2SCAN": -0.15}}, {"sites_apart_Å": 4.57, "energy_above_the_nearest_pair_eV": {"r2SCAN": -0.13}}]}}, "stable_charges_in_HSE06": [5, 3, 1, -1], "charge_transition_levels": [{"transition": "(+5/+3)", "above_valence_band_eV": {"HSE06": 0.61, "PBE0": 0.98, "r2SCAN": -0.37}, "below_conduction_band_in_HSE06_eV": 1.92}, {"transition": "(+3/+1)", "above_valence_band_eV": {"HSE06": 0.8, "PBE0": 1.16, "r2SCAN": -0.18, "r2SCAN_in_the_large_cell": -0.2}, "below_conduction_band_in_HSE06_eV": 1.73}, {"transition": "(+1/-1)", "above_valence_band_eV": {"HSE06": 0.93, "PBE0": 1.29, "r2SCAN": -0.04, "r2SCAN_in_the_large_cell": -0.06}, "below_conduction_band_in_HSE06_eV": 1.6}], "levels_of_metastable_charges_between": [{"transition": "(+5/+4)", "above_valence_band_eV": {"HSE06": 1.05, "r2SCAN": -0.09}, "below_conduction_band_in_HSE06_eV": 1.48}, {"transition": "(+4/+3)", "above_valence_band_eV": {"HSE06": 0.18, "r2SCAN": -0.64}, "below_conduction_band_in_HSE06_eV": 2.35}, {"transition": "(+3/+2)", "above_valence_band_eV": {"HSE06": 1.31, "r2SCAN": 0.04}, "below_conduction_band_in_HSE06_eV": 1.22}, {"transition": "(+2/+1)", "above_valence_band_eV": {"HSE06": 0.28, "r2SCAN": -0.4}, "below_conduction_band_in_HSE06_eV": 2.25}, {"transition": "(+1/0)", "above_valence_band_eV": {"HSE06": 1.18}, "below_conduction_band_in_HSE06_eV": 1.35}, {"transition": "(0/-1)", "above_valence_band_eV": {"HSE06": 0.67}, "below_conduction_band_in_HSE06_eV": 1.86}], "parts_alone": {"Na_Zn": {"stable_charges_in_HSE06": [-1], "charge_transition_levels": []}, "S_O": {"stable_charges_in_HSE06": [2, 0], "charge_transition_levels": [{"transition": "(+2/0)", "above_valence_band_eV": {"HSE06": 0.08, "PBE0": 0.45}, "below_conduction_band_in_HSE06_eV": 2.45}], "levels_of_metastable_charges_between": [{"transition": "(+2/+1)", "above_valence_band_eV": {"HSE06": 0.19, "PBE0": 0.58}, "below_conduction_band_in_HSE06_eV": 2.34}]}}, "states": [{"method": "HSE06", "charge": 5, "stable_for_fermi_levels_eV": [0.0, 0.61], "net_spin_μB": 0, "structure": "One O lies between the sites, with 1 S at 1.51 Å, 3 Zn at 2.43 to 2.50 Å, 4 O at 2.43 to 2.82 Å and 1 Na at 2.63 Å. One S lies between the sites, with 3 O at 1.51 to 1.54 Å, 1 Zn at 2.58 Å and 1 Na at 2.65 Å. One Na lies between the sites, with 5 O at 2.34 to 2.63 Å, 1 S at 2.65 Å and 4 Zn at 2.80 to 2.89 Å. A 4-fold site of O is empty, 2.07 Å from the O, 2.88 Å from the S and 1.40 Å from the Na. A 4-fold site of Zn is empty, 1.40 Å from the O, 1.00 Å from the S and 1.67 Å from the Na. A 4-fold site of O is empty, 1.16 Å from the O, 1.37 Å from the S and 3.54 Å from the Na. Of the host's other atoms, these have drawn apart: Zn–O from 1.97 to 2.93 Å and Zn–O from 1.97 to 2.94 Å.", "energy_eV": {"HSE06": 1495.073}, "of_which_Kumagai_Oba_correction_eV": 4.345, "nearest_atoms": ["O 0.00 0.92 0.06", "S 0.00 0.09 -1.21", "Na 0.00 -1.59 0.85", "O -1.20 -0.87 -1.08", "O 1.20 -0.87 -1.08", "Zn 1.81 2.51 -0.18", "Zn -1.81 2.51 -0.18", "O -1.56 -3.17 1.59", "O 1.56 -3.17 1.59", "Zn 0.00 1.86 2.37", "Zn 0.00 1.38 -3.44", "Zn 2.20 -1.65 2.57", "Zn -2.20 -1.65 2.57", "O 0.00 -0.52 -3.83"], "next_state_found": {"method": "HSE06", "higher_by_eV": {"HSE06": 0.22}, "net_spin_μB": 0, "structure": "One S lies between the sites, with 3 O at 1.51 to 1.59 Å and 1 Na at 2.57 Å. One Na lies between the sites, with 5 O at 2.13 to 2.44 Å, 1 S at 2.57 Å and 4 Zn at 2.59 to 2.72 Å. A 4-fold site of O is empty, 2.02 Å from the S and 2.17 Å from the Na. A 4-fold site of Zn is empty, 1.11 Å from the S and 1.75 Å from the Na. The two empty sites are 1.97 Å apart. Those two atoms are 2.57 Å apart. Of the host's other atoms, these have drawn together: Zn–O from 3.23 to 2.21 Å. Of the host's other atoms, these have drawn apart: Zn–O from 1.97 to 3.21 Å and Zn–O from 1.98 to 3.14 Å."}}, {"method": "HSE06", "charge": 4, "stable_for_fermi_levels_eV": null, "net_spin_μB": 1, "structure": "One Na lies between the sites, with 6 O at 2.16 to 2.41 Å, 4 Zn at 2.58 to 2.75 Å and 1 S at 2.62 Å. One S lies 0.92 Å from a 4-fold site of Zn, with 2 O at 1.52 Å and 1 Na at 2.62 Å. A 4-fold site of O is empty, 3.73 Å from the Na and 1.24 Å from the S. Those two atoms are 2.62 Å apart. Of the host's other atoms, these have drawn apart: Zn–O from 1.97 to 3.40 Å and Zn–O from 1.97 to 3.36 Å. Its largest moments, in μB, are 0.54 on S, 0.14 on O and 0.14 on O.", "energy_eV": {"HSE06": 1496.124}, "of_which_Kumagai_Oba_correction_eV": 2.745}, {"method": "HSE06", "charge": 3, "stable_for_fermi_levels_eV": [0.61, 0.8], "net_spin_μB": 0, "structure": "One Na lies between the sites, with 6 O at 2.16 to 2.52 Å, 4 Zn at 2.63 to 2.76 Å and 1 S at 2.65 Å. One S lies between the sites, with 2 O at 1.61 Å, 1 Zn at 2.40 Å and 1 Na at 2.65 Å. A 4-fold site of Zn is empty, 1.64 Å from the Na and 1.04 Å from the S. A 4-fold site of O is empty, 3.61 Å from the Na and 1.11 Å from the S. The two empty sites are 1.97 Å apart. Those two atoms are 2.65 Å apart. Of the host's other atoms, these have drawn apart: Zn–O from 1.97 to 3.37 Å and Zn–O from 1.97 to 3.36 Å.", "energy_eV": {"HSE06": 1496.3}, "of_which_Kumagai_Oba_correction_eV": 1.552, "nearest_atoms": ["Na -1.55 0.90 0.81", "S 0.42 -0.24 -0.53", "O -1.08 -0.82 -0.63", "O 0.17 1.34 -0.63", "O -0.31 0.18 2.43", "Zn 1.31 -0.77 -2.70", "Zn 3.30 0.29 0.37", "Zn 1.41 -3.04 0.35", "O -3.45 0.16 2.12", "O -1.86 2.92 2.13", "O -3.46 2.01 -0.41", "Zn -4.08 0.35 0.32", "Zn -2.35 3.37 0.34"], "next_state_found": {"method": "HSE06", "higher_by_eV": {"HSE06": 0.09}, "net_spin_μB": 0, "structure": "One Na lies between the sites, with 6 O at 2.18 to 2.45 Å, 2 Zn at 2.44 to 2.59 Å and 1 S at 2.57 Å. One S lies 0.99 Å from a 4-fold site of Zn, with 2 O at 1.60 to 1.62 Å, 1 Zn at 2.42 Å and 1 Na at 2.57 Å. A 4-fold site of O is empty, 3.65 Å from the Na and 1.27 Å from the S. Those two atoms are 2.57 Å apart. Of the host's other atoms, these have drawn apart: Zn–O from 1.97 to 2.98 Å and Zn–O from 1.97 to 3.25 Å."}}, {"method": "HSE06", "charge": 2, "stable_for_fermi_levels_eV": null, "net_spin_μB": 1, "structure": "One Na lies between the sites, with 6 O at 2.15 to 2.68 Å, 3 Zn at 2.54 to 2.77 Å and 1 S at 2.78 Å. One S lies 0.82 Å from a 4-fold site of O, with 1 O at 1.58 Å, 2 Zn at 2.39 to 2.43 Å and 1 Na at 2.78 Å. A 4-fold site of Zn is empty, 1.39 Å from the Na and 1.45 Å from the S. Those two atoms are 2.78 Å apart. Of the host's other atoms, these have drawn apart: Zn–O from 1.97 to 3.52 Å. Its largest moments, in μB, are 0.56 on S and 0.20 on O.", "energy_eV": {"HSE06": 1497.614}, "of_which_Kumagai_Oba_correction_eV": 0.706}, {"method": "HSE06", "charge": 1, "stable_for_fermi_levels_eV": [0.8, 0.93], "net_spin_μB": 0, "structure": "One Na lies between the sites, with 5 O at 2.15 to 2.72 Å, 2 Zn at 2.60 to 2.79 Å and 1 S at 2.66 Å. One S lies 0.72 Å from a 4-fold site of O, with 1 O at 1.69 Å, 2 Zn at 2.30 to 2.31 Å and 1 Na at 2.66 Å. A 4-fold site of Zn is empty, 1.23 Å from the Na and 1.45 Å from the S. Those two atoms are 2.66 Å apart. Of the host's other atoms, these have drawn apart: Zn–O from 1.97 to 3.38 Å.", "energy_eV": {"HSE06": 1497.893}, "of_which_Kumagai_Oba_correction_eV": 0.186, "nearest_atoms": ["Na -0.94 0.71 0.55", "S 0.92 -0.83 -0.59", "O -0.76 -1.04 -0.74", "O -0.03 0.15 2.41", "O -0.07 2.28 -0.66", "Zn 1.62 -2.90 0.13", "Zn 1.60 -0.81 -2.79", "Zn -1.63 3.16 0.02", "O -3.17 0.12 1.99", "O -1.58 2.92 2.00"], "next_state_found": {"method": "HSE06", "higher_by_eV": {"HSE06": 0.36}, "net_spin_μB": 0, "structure": "One Na lies between the sites, with 6 O at 2.14 to 2.75 Å, 2 Zn at 2.53 to 2.54 Å and 1 S at 2.56 Å. One S lies 0.84 Å from a 4-fold site of O, with 1 O at 1.71 Å, 2 Zn at 2.32 Å and 1 Na at 2.56 Å. A 4-fold site of Zn is empty, 1.29 Å from the Na and 1.29 Å from the S. Those two atoms are 2.56 Å apart. Of the host's other atoms, these have drawn apart: Zn–O from 1.97 to 2.66 Å and O–Zn from 1.97 to 2.57 Å."}}, {"method": "HSE06", "charge": 0, "stable_for_fermi_levels_eV": null, "net_spin_μB": 1, "structure": "One S lies on a 4-fold site of O, with 3 Zn at 2.28 Å and 1 Na at 2.61 Å. One Na lies 0.58 Å from a 4-fold site of Zn, with 4 O at 2.13 to 2.56 Å and 1 S at 2.61 Å. Those two atoms are 2.61 Å apart. Its largest moments, in μB, are 0.65 on S.", "energy_eV": {"HSE06": 1499.071}, "of_which_Kumagai_Oba_correction_eV": 0}, {"method": "HSE06", "charge": -1, "stable_for_fermi_levels_eV": [0.93, 2.53], "net_spin_μB": 0, "structure": "One S lies on a 4-fold site of O, with 3 Zn at 2.22 Å and 1 Na at 2.49 Å. One Na lies 0.61 Å from a 4-fold site of Zn, with 4 O at 2.16 to 2.58 Å and 1 S at 2.49 Å. Those two atoms are 2.49 Å apart.", "energy_eV": {"HSE06": 1499.745}, "of_which_Kumagai_Oba_correction_eV": 0.157, "nearest_atoms": ["S 0.00 0.00 1.25", "Na 0.00 0.00 -1.25", "O -1.86 -1.09 -1.42", "O 1.86 -1.09 -1.42", "O 0.00 2.16 -1.41", "Zn -1.79 -1.05 2.03", "Zn 1.79 -1.05 2.02", "Zn 0.00 2.08 2.03", "O 0.00 0.00 -3.82"], "next_state_found": {"method": "HSE06", "higher_by_eV": {"HSE06": 0.05}, "net_spin_μB": 0, "structure": "One Na lies 0.66 Å from a 4-fold site of Zn, with 3 O at 2.15 to 2.18 Å and 1 S at 2.49 Å. One S lies on a 4-fold site of O, with 3 Zn at 2.22 to 2.23 Å and 1 Na at 2.49 Å. Those two atoms are 2.49 Å apart."}}], "search": {"charges_tried": [-3, -2, -1, 0, 1, 2, 3, 4, 5, 6, 7], "r2SCAN_relaxations_in_the_small_cell": 527, "r2SCAN_relaxations_in_the_main_cell": 45, "HSE06_relaxations": 27}, "host_crystal": {"lattice": "relaxed in r²SCAN", "primitive_cell_Å": ["3.2351 0.0000 0.0000", "-1.6176 2.8017 0.0000", "0.0000 0.0000 5.2112"], "atoms_Å": ["Zn 0.0000 1.8678 5.2096", "Zn 1.6176 0.9339 2.6040", "O 0.0000 1.8678 1.9767", "O 1.6176 0.9339 4.5823"], "static_permittivity_in_r2SCAN_xx_yy_zz": [8.8, 8.8, 9.7], "supercells": {"small": {"atoms": 72, "nearest_image_Å": 10}, "main": {"atoms": 140, "nearest_image_Å": 12.4, "matrix": [[2, 4, -1], [1, -3, -1], [-4, -3, -1]], "k_point": [0.23, -0.23, 0.25]}, "large": {"atoms": 280, "nearest_image_Å": 16}}}, "notes_on_the_results": {"notes_with_values_in_HSE06_unless_they_name_another_method": ["Na_Zn–S_O(+5) is metastable: in r²SCAN the same atoms are 0.45 eV lower as another defect, which isn't counted and wasn't itself searched. There: One Zn lies between the sites, with 3 O at 1.87 to 1.93 Å, 1 Na at 2.55 Å and 2 Zn at 2.59 to 2.66 Å. One Zn lies between the sites, with 3 O at 1.87 to 1.93 Å, 1 Na at 2.55 Å and 2 Zn at 2.60 to 2.66 Å. One S lies on a 4-fold site of Zn, with 3 O at 1.55 Å and 1 Na at 2.88 Å. One Na lies between the sites, with 4 O at 2.44 to 2.47 Å, 4 Zn at 2.55 to 2.83 Å and 1 S at 2.88 Å. A 4-fold site of Zn is empty, 1.04 Å from the Zn, 4.17 Å from the Zn and 3.22 Å from the S. A 4-fold site of O is empty, 3.01 Å from the Zn, 3.01 Å from the Zn and 2.00 Å from the S. A 4-fold site of Zn is empty, 4.17 Å from the Zn, 1.04 Å from the Zn and 3.22 Å from the S.", "Na_Zn–S_O(+5) has more of the host's atoms off their sites than at -1, so its further carriers may be held by the rearranged host as much as by the defect.", "Na_Zn–S_O(+5) has a charge correction of 4.3 eV, so its energy is less sure.", "Na_Zn–S_O(+5) fits a point charge poorly, so its correction may be off by 0.2 eV, by a rough estimate.", "Na_Zn(+1) has a state whose carrier is too diffuse for this cell (37% of it is on the far half of the atoms), which isn't counted. As the cell gives it, it would be stable by up to 0.08 eV, so a level near that band may be missing.", "Na_Zn(0) has a state whose carrier is too diffuse for this cell (36% of it is on the far half of the atoms), which isn't counted. As the cell gives it, it would be stable by up to 0.20 eV, so a level near that band may be missing.", "HSE06 localised no hole on Na_Zn, so a deep level is probably missing. Published DFT with a correction for holes (Lany and Zunger, 2009, arXiv:0905.0018) puts the hole on one O, and (0/-1) at 0.79 eV above the valence band. If so, bindings between neutral defects or at a Fermi level under that one may be off by up to that much.", "S_O(+2) has more of the host's atoms off their sites than at 0, so its further carriers may be held by the rearranged host as much as by the defect."]}, "run_times": ["search of many r²SCAN relaxations, four at a time, in the small cell, 13 runs (72 atoms): 355 to 1,788 s each on 16 vCPUs (AMD EPYC).", "r²SCAN relaxation, in the main cell, 51 runs: 40 to 412 s each on 8 vCPUs (AMD EPYC, Intel Xeon).", "HSE06 band edges, in the primitive cell (4 atoms): 8 s on 32 vCPUs (AMD EPYC).", "r²SCAN band edges, in the primitive cell, 2 runs (4 atoms): 5 to 10 s each on 32 vCPUs (AMD EPYC).", "HSE06 relaxation, in the main cell, 28 runs: 5 to 26 s each on one H100.", "r²SCAN relaxation, in the large cell: 57 s on 32 vCPUs (AMD EPYC).", "r²SCAN relaxation, in the large cell, 4 runs: 6 to 10 s each on one H100.", "PBE0 relaxation, in the main cell, 5 runs: 5 to 6 s each on one H100.", "PBE0 band edges, in the primitive cell (4 atoms): 7 s on 32 vCPUs (AMD EPYC)."]}